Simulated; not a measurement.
{"formula": "Na5TaS4Br2", "space_group": "Amm2", "property": "electric field gradients and quadrupole couplings", "method": {"name": "r²SCAN+rVV10", "program": "dft", "known_error": "In our tests on 74 crystals, 83 quadrupole couplings of various elements lay typically 10% from the measured ones, and within 25% four times in five, though small ones can be far off."}, "notes": ["The gradients are for atoms at rest. Vzz is the tensor's principal value of largest size. A coupling is the size of eQVzz/h, for the isotope's tabulated quadrupole moment Q (Stone, IAEA, INDC(NDS)-0833, 2021). A site's number counts its element's sites in the structure's order.", "Spin–orbit coupling is left out, which can move the gradients at and beside Ta. In our tests it moved some heavy elements' by next to nothing, and Bi's in Bi₂Se₃ by over half.", "The remaining notes are on the crystal's structure and ground state.", "The gap in r²SCAN+rVV10 is typically 20 to 30% too narrow, by our tests."], "caution": "Some of these results are doubtful; see the notes after them.", "structure": {"cell": {"a": 8.305, "b": 11.003, "c": 6.88}, "sites": [["Na", "2a", 0, 0, 0], ["Na", "8f", 0.2633, 0.1927, 0.4762], ["Ta", "2b", 0.5, 0, -0.0042], ["S", "4c", 0.2814, 0, 0.1954], ["S", "4e", 0.5, 0.1649, 0.7944], ["Br", "4d", 0, 0.1919, 0.7386]], "relaxed_in": "r²SCAN+rVV10", "starting_structure": "a calculated one from the Alexandria database"}, "values": {"sites": {"Na1": {"Vzz_1e21_V_per_m2": -0.42, "asymmetry": 0.42, "isotope": "23Na", "quadrupole_coupling_size_MHz": 1.06, "highest_NQR_line_MHz": 0.546}, "Na2": {"Vzz_1e21_V_per_m2": -0.66, "asymmetry": 0.75, "isotope": "23Na", "quadrupole_coupling_size_MHz": 1.65, "highest_NQR_line_MHz": 0.902}, "Ta": {"Vzz_1e21_V_per_m2": -8.45, "asymmetry": 0.09, "isotope": "181Ta", "quadrupole_coupling_size_MHz": 647, "highest_NQR_line_MHz": 139}, "S1": {"Vzz_1e21_V_per_m2": -1.43, "asymmetry": 0.49, "isotope": "33S", "quadrupole_coupling_size_MHz": 2.39, "highest_NQR_line_MHz": 1.24}, "S2": {"Vzz_1e21_V_per_m2": -1.03, "asymmetry": 0.84, "isotope": "33S", "quadrupole_coupling_size_MHz": 1.74, "highest_NQR_line_MHz": 0.965}, "Br": {"Vzz_1e21_V_per_m2": 5.3, "asymmetry": 0.35, "Vzz_axis": "along a", "isotope": "79Br", "quadrupole_coupling_size_MHz": 39.6, "highest_NQR_line_MHz": 20.2}}}, "ground_state": {"method": "r²SCAN+rVV10", "program": "dft", "energy_above_hull_meV_per_atom": 46, "magnetic_order": "none"}, "notes_on_the_results": {"notes": ["By Löwdin's projections, Br's p orbital along the axis of Vzz holds 1.90 electrons, and the two across it 1.93 each on average. These counts move charge from anions to cations, so they compare only between sites with like neighbours, and to about 0.03 electron. In our tests an imbalance of under 0.2 electron followed the gradient poorly.", "Where the asymmetry is near 1, Vzz's sign and axis say little."]}, "run_times": {"this_property": ["r²SCAN+rVV10 single point with electric field gradients (12 atoms, 144 k-points): 36 s on 4 vCPUs (Intel Xeon).", "r²SCAN+rVV10 single point (12 atoms, 144 k-points): 51 s on 4 vCPUs (Intel Xeon).", "Together these used 5.8 vCPU-minutes."]}}